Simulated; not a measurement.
{"formula": "Y2PtAu", "space_group": "P2_1/m", "property": "orbital make-up of the electronic states", "method": {"name": "r²SCAN, with Löwdin's projections of the states", "program": "our DFT code", "known_error": "In our tests on 61 crystals, our DFT code and VASP agreed within 0.05 eV on a centre and 1 point on a share nine times in ten, but another choice of orbitals often changes a share by 10 to 60% of itself, and typically moves a centre by 0.1 eV, or by 0.3 for an early metal's d and 0.7 for a metal's p."}, "notes": ["Our DFT code projects the states on free atoms' orbitals, made orthogonal by Löwdin's method, and our own script averages over energy, so counts and shares are approximate.", "A shell's centre is the mean energy of the middle 80% of its filled states, over all its element's atoms, and its marks are the means around their 10% and 90% points. Its count includes its share of the bonds, so a formally empty shell has one too.", "Energies are from the Fermi level, and states are counted down to −12 eV, or −17 for Y 4d. A shell may have gaps between its marks, so its centre is a mean and needn't be a level. Weight in a distant band can pull a mark far out, and the centre too.", "Densities of states are of both spins, and are converged to about 5%, except beside narrow peaks and in dips. Those at the Fermi level are averaged over about 0.1 eV, so beside a steep edge they take in its tail.", "The rest of the states lies in shells that aren't named, such as most elements' outer s, or in no orbital, as between the atoms. Most metals' empty p shells aren't projected on, so their neighbours' counts and shares take in part of that weight.", "The d shell of Y is wide enough to take in part of the neighbours' states, so its weight in the filled states and at the Fermi level can be too high.", "These states are calculated without spin–orbit coupling, which would split Au 5d and Pt 5d."], "caution": "The crystal's structure or ground state is in some doubt; see the notes after the results.", "structure": {"cell": {"a": 5.683, "b": 4.557, "c": 7.541, "beta": 109.91}, "sites": [["Y", "2e", 0.2174, 0.25, 0.4346], ["Y", "2e", 0.2317, 0.25, 0.9269], ["Pt", "2e", 0.671, 0.25, 0.2927], ["Au", "2e", 0.679, 0.25, 0.7928]], "relaxed_in": "r²SCAN", "starting_structure": "a calculated one from the Alexandria database"}, "values": {"filled_shells": {"Y 4d": {"electrons_per_atom": 2.0, "centre_eV": -2.55, "lower_mark_eV": -5.6, "upper_mark_eV": -0.3}, "Pt 5d": {"electrons_per_atom": 9.0, "centre_eV": -3.33, "lower_mark_eV": -4.7, "upper_mark_eV": -2.7}, "Au 5d": {"electrons_per_atom": 9.6, "centre_eV": -5.32, "lower_mark_eV": -5.8, "upper_mark_eV": -3.9}}, "states_at_the_fermi_level_per_eV_per_atom": 0.57, "mean_states_per_eV_per_atom_in_ranges_from_the_fermi_level": {"−1.5 to 0 eV": 0.46, "−0.3 to 0 eV": 0.62, "0 to 0.3 eV": 0.66, "0 to 1.5 eV": 0.69}, "shares_at_the_fermi_level_percent": {"Y 4d": 65, "Pt 5d": 4, "Au 5d": 2, "the rest": 29}, "states_at_the_fermi_level_per_eV_per_atom_of_its_element": {"Y 4d": 0.74, "Pt 5d": 0.097, "Au 5d": 0.039}}, "ground_state": {"method": "r²SCAN", "program": "our DFT code", "energy_above_hull_meV_per_atom": 0, "magnetic_order": "none"}, "notes_on_the_results": {"notes": ["Within 1.5 eV of the Fermi level the density of states, per eV and atom and averaged over about 0.1 eV, is highest (1.08) at the upper end of that range. Within 1.5 eV of the Fermi level it is lowest (0.17) at the lower end of that range.", "The remaining notes are on the crystal's structure and ground state.", "Learned potentials relaxed some other structures of this formula and put them higher, and DFT didn't calculate them, so one may still be lower."]}, "run_times": {"this_property": ["Our DFT code, r²SCAN single point with density of states (8 atoms, 280 k-points, 1,800-point k-mesh for the density of states): 37 s on 16 vCPUs (AMD EPYC)."]}}